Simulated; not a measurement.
{"formula": "VRh8", "space_group": "I4/mmm", "property": "relaxed structure and formation energy", "method": {"name": "r²SCAN", "program": "dft", "known_error": "On alloys and other crystals with few anions or none in our tests, it missed measured formation enthalpies by 0.05 eV per atom and volumes by 1.5% on average. Its competing phases and elements may have used one too. Put on one zero, their energies agreed within 0.13 meV per atom in nine of ten, but about one magnetic run in fifty ended in another state."}, "notes": ["A learned potential took the relaxation's first steps, and DFT finished it. No distortion of lower symmetry was looked for, except any that an order of spins or orbitals brings, so the crystal may be unstable against one.", "The hull is built from a list of measured and predicted phases of these elements, in the same method. Most of those were relaxed by a learned potential and then loosely by DFT, which in a few left the potential's cell as it was.", "In our tests the cohesive energies of 22 transition metals missed by 0.4 eV per atom on average, and a compound carries its elements' errors in proportion.", "The states at the Fermi level are averaged over about 0.1 eV.", "A label such as Rh1 counts that element's sites, in the structure's order.", "The formation energy is relative to bcc V and fcc Rh.", "Our list of phases has no other structure of this formula, so none was compared."], "values": {"formation_energy_eV_per_atom": -0.191, "energy_above_hull_meV_per_atom": 3, "cohesive_energy_eV_per_atom": 5.55, "band_gap_eV": 0.0, "states_at_fermi_level_per_eV_per_atom": 0.94, "unenhanced_sommerfeld_coefficient_mJ_per_K2_per_mol_of_atoms": 2.21, "density_g_per_cm3": 11.85, "volume_Å3_per_atom": 13.61, "magnetic_order": "none", "dimensions_of_bonding": 3, "is_polar": false, "nearest_neighbours_Å": {"Rh–Rh": 2.6, "V–Rh": 2.64}, "neighbours": {"V": "12 Rh (8 at 2.64 and 4 at 2.66 Å) [cuboctahedron]", "Rh1": "10 Rh at 2.60 to 2.76 Å and 2 V at 2.64 Å [cuboctahedron]", "Rh2": "1 V at 2.66 Å and 11 Rh at 2.67 to 2.73 Å [cuboctahedron]"}, "shortest_distances_of_other_pairs_Å": {"V–V": 3.78}, "lowest_mixture_of_other_formulas": [{"formula": "VRh5", "space_group": "Cmmm", "share_of_atoms": 0.667, "formation_energy_eV_per_atom": -0.291, "structure_is_from": "OQMD"}, {"formula": "Rh", "share_of_atoms": 0.333}], "energy_above_that_mixture_meV_per_atom": 3}, "structure": {"cell": {"a": 8.051, "c": 3.779}, "sites": [["V", "2a", 0, 0, 0], ["Rh", "8h", 0.3383, 0.3383, 0], ["Rh", "8i", 0.3303, 0, 0]], "relaxed_in": "r²SCAN", "before_relaxation": {"source": "a calculated one, made by putting other elements into a structure from the Materials Project or the Crystallography Open Database and relaxing it with the learned potential PET-OMat", "space_group": "I4/mmm", "cell": {"a": 8.095, "c": 3.824}, "sites": [["V", "2a", 0, 0, 0], ["Rh", "8h", 0.3374, 0.3374, 0], ["Rh", "8i", 0.3295, 0, 0]]}}, "notes_on_the_results": {"notes": ["The relaxed crystal is itself among the listed phases, one from OQMD.", "No lower state came from starting with parallel or opposed spins."]}, "run_times": {"relaxation_and_ground_state": ["The learned potential PET-OMat, first guess at the structure, which DFT may not use (9 atoms): 8 s on 4 vCPUs (AMD EPYC).", "r²SCAN single point, 12 runs (9 atoms): from 10 s (375 k-points, light settings) to 39 s (375 k-points, spin-polarised, light settings) on 4 vCPUs (AMD EPYC), summing to 3.3 min.", "r²SCAN single point, 7 runs (spin-polarised, light settings): from 10 s to 18 s (both of those: 9 atoms, 375 k-points) on 16 vCPUs (AMD EPYC), summing to 91 s.", "r²SCAN relaxation (9 atoms, 320 k-points, 5 steps): 17 s on 4 vCPUs (AMD EPYC).", "r²SCAN single point with band energies (9 atoms, 375 k-points, bands at 159 k-points): 15 s on 4 vCPUs (AMD EPYC).", "Together these used 40 vCPU-minutes."]}}